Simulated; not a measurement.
{"title": "2 P (top layer) → P₂(g) + a dimer vacancy, at the two atoms of one dimer (bare P and bare P) on Si(001)-2×1, strained by +3.0% in its plane, with its top layer of P", "sort": "desorption of a group V dimer", "process": "epitaxy on Si from the vapour, or its doping, pretreatment or contamination", "equation": "2 P (top layer) → P₂(g) + a dimer vacancy", "surface": "Si(001)-2×1, strained by +3.0% in its plane, with its top layer of P: rows of dimers, eight to a cell. It is clean. The site is the two atoms of one dimer (P and P), which are bare.", "series": [{"series": "desorption of a group V dimer, as the strain changes (reaction: 2 P (top layer) → P₂(g) + a dimer vacancy; crystal: Si; face: (001)-2×1; cover of the other sites: none; top layers: one whole layer of the element that leaves; at the two atoms of one dimer (bare P and bare P))", "what_changes": "the strain", "here": "strained by +3.0% in its plane"}, {"series": "desorption of a group V dimer, as the reaction changes (crystal: Si; face: (001)-2×1; cover of the other sites: none; site: the two atoms of one dimer; strain: strained by +3.0% in its plane; top layers: one whole layer of the element that leaves)", "what_changes": "the reaction", "here": "2 P (top layer) → P₂(g) + a dimer vacancy, at the two atoms of one dimer (bare P and bare P)"}, {"series": "desorption of a group V dimer, as the top layers change (reaction: 2 P (top layer) → P₂(g) + a dimer vacancy; crystal: Si; face: (001)-2×1; cover of the other sites: none; strain: strained by +3.0% in its plane; at the two atoms of one dimer (bare P and bare P))", "what_changes": "the top layers", "here": "one whole layer of the element that leaves"}], "method": {"slab": "The slab has 7 atomic layers, and was built, before its strain, at the bulk's r²SCAN+rVV10 lattice constants. Its lowest two layers are held, as is the underside's ending of H. The top's reconstruction and cover were chosen, and weren't tested against others. For this record DFT relaxed all but the 64 held atoms of the slab's 144 (Si₉₆P₁₆H₃₂), in a periodic cell of 15.84 by 15.84 Å at 90° (2.51 nm²) that is 22.5 Å high.", "dft": "Plane-wave PAW DFT in our DFT code, with a cutoff of 510 eV (around which the plane waves fade out), the single k-point (0.25, 0.25), Gaussian smearing of 0.02 eV and a dipole correction. Each gas is one molecule in a box, at the same cutoff. Structures were converged on r²SCAN+rVV10's own forces, to 0.03 eV/Å unless a doubt says otherwise, by our optimiser, in which a learned potential only chooses the next point. Each energy is then a single point with a search for lower electronic states, magnetic ones included. The values in HSE06-D3(BJ), rev-vdW-DF2 and RPBE are such single points on r²SCAN+rVV10's structures, and not those methods' own minima or saddles. RPBE has no dispersion term, so can put a state that dispersion binds, as it does a large adsorbed molecule, far too high. The values on a finer k-mesh are single points on the same structures. VASP 6.6.1 repeated r²SCAN+rVV10's single points, with its own PAW datasets and a cutoff of 600 eV.", "search": "Paths were searched with the potential PET-MAD (PET-MAD-S 1.6, learned from r²SCAN without spin), with D3(BJ) added. From 1 choice of reacting atoms it relaxed 80 poses with the bonds half made, tried to climb from 1 of them to saddles, and drove the bonds from 10 other starts, and found 10 paths, repeats included. One of the lowest paths was then tried in DFT. A lower path, or another reaction altogether, may exist.", "zero_point_terms": "They are harmonic, from the vibrations of 16 atoms at and around the reacting bonds, with all the others held. Each is for r²SCAN+rVV10's own states, and needn't suit a method whose value is between others."}, "known_errors": ["This sort of step hasn't been checked against measurements. Where 17 of our saddles' energies from the gas were set against experiments, mostly for small molecules on silicon and metals, r²SCAN+rVV10 was off by 0.38 eV on average (70% of their mean size), and too low in 16. On the same structures the error was 0.30 eV (55%) in rev-vdW-DF2, 0.28 eV (51%) in RPBE.", "In 94 random steps of this kind, a second search with two to four times the tries found a path more than 0.1 eV lower, or one with no barrier, in 6, where barriers averaged 1.0 eV. Six slower ones hadn't ended, and neither search can find a mechanism that wasn't among its routes.", "On our structures, mostly of non-metals, VASP's single points repeated 133 of r²SCAN+rVV10's barriers to 0.008 eV on average (1% of their mean size), and 159 reaction energies to 0.012 eV (1%). A finer k-mesh moved such values by under 0.01 eV on average (under 1%), and by 0.17 eV at most.", "Energies are electronic ones, extrapolated to no smearing, with no zero-point, thermal or entropy terms and no spin–orbit coupling. They hold for this slab and coverage, and the slab's size wasn't varied for this case."], "doubts": ["The two atoms are the first to leave a perfect layer, and leave a vacancy in it. So these values needn't be those that are measured as a whole layer desorbs.", "Some of these results are doubtful; see the notes after them."], "reacting_bonds": {"site_and_mechanism": "the two atoms leave together", "bonds_to_break": ["P11–Si23", "P11–Si27", "P12–Si28", "P12–Si24"]}, "outcome": "No saddle was found. The atoms were dragged into the product's bonding, and fell out of it when they were let go. So as far as it was followed, the step needs only the rise to the products apart. The rest of the way to the gas wasn't calculated.", "values": [{"quantity": "rise with no saddle", "definition": "The energy of the products apart less that of the surface before the step. r²SCAN+rVV10 found no saddle on the way. The other methods didn't test for one.", "eV": {"r²SCAN+rVV10": 5.12, "HSE06-D3(BJ)": 5.33, "rev-vdW-DF2": 5.18, "RPBE": 4.46, "r²SCAN+rVV10 on a finer k-mesh": 5.12, "r²SCAN+rVV10 in VASP": 5.13}, "agreement": "The slab's 3 methods with dispersion span 0.21 eV, or 4% of r²SCAN+rVV10's value.", "zero_point_term_to_add_eV": {"r²SCAN+rVV10": -0.07}}, {"quantity": "reaction energy", "definition": "The energy of the products apart less that of the surface before the step. It's negative where the step releases energy. The surface after is the lowest of 3 relaxed forms.", "eV": {"r²SCAN+rVV10": 5.12, "HSE06-D3(BJ)": 5.33, "rev-vdW-DF2": 5.18, "RPBE": 4.46, "r²SCAN+rVV10 on a finer k-mesh": 5.12, "r²SCAN+rVV10 in VASP": 5.13}, "agreement": "The slab's 3 methods with dispersion agree on the sign, and span 0.21 eV, or 4% of r²SCAN+rVV10's value. RPBE, without dispersion, has the same sign as r²SCAN+rVV10.", "zero_point_term_to_add_eV": {"r²SCAN+rVV10": -0.07}}], "states": {"about": "All of these are r²SCAN+rVV10's, unless a key names another method. An atom's number is its place in the cell, and a bonded neighbour is any atom within about 1.3 times the sum of the covalent radii, which at a saddle can be a mere contact. Energies count from the surface before the step, with any arriving gas far away. Bader's charges are left out where their basins were doubtful, and on a slab with covalent bonds between like atoms, where their signs can mislead. Löwdin's are on another scale, and are too positive by the electrons that their orbitals miss, as their mean shows. Atoms' moments are Hirshfeld's. A slab's gap and edges are those of the whole thin slab at its k-points, surface states and underside included, so they aren't the material's own. Those points omit Γ, so they can overstate even the slab's gap, and serve only to compare states. Where a molecule has no bound empty level, its LUMO is a state of its box. The dipole is the whole cell's, and is positive where its positive end is on top.", "in_order": [{"state": "the surface before the step", "is": "a minimum", "energy_eV": 0.0, "lengths_Å": {"P11–Si23": 2.41, "P11–Si27": 2.41, "P12–Si28": 2.41, "P12–Si24": 2.41}, "bonded_neighbours_Å": {"P11": "P12 2.30, Si23 2.41, Si27 2.41", "P12": "P11 2.30, Si24 2.41, Si28 2.41", "Si23": "Si39 2.32, Si38 2.47, P11 2.41, P7 2.41", "Si24": "Si39 2.32, Si40 2.47, P12 2.41, P8 2.41", "Si27": "Si43 2.32, Si42 2.47, P15 2.41, P11 2.41", "Si28": "Si43 2.32, Si44 2.47, P12 2.41, P16 2.41"}, "loewdin_charges_e": {"P11": -0.09, "P12": -0.09, "Si23": 0.21, "Si24": 0.21, "Si27": 0.21, "Si28": 0.21, "mean of all atoms": 0.04}, "gap_eV": {"r²SCAN+rVV10": 0.88, "HSE06-D3(BJ)": 1.31}, "band_edges_from_the_vacuum_eV": {"r²SCAN+rVV10": {"highest_filled": -5.72, "lowest_empty": -4.84}, "HSE06-D3(BJ)": {"highest_filled": -5.97, "lowest_empty": -4.66}}, "dipole_e_Å": -1.18}, {"state": "the path's start", "is": "a minimum", "energy_eV": 0.0, "lengths_Å": {"P11–Si23": 2.41, "P11–Si27": 2.41, "P12–Si28": 2.41, "P12–Si24": 2.41}}, {"state": "the path's end", "is": "no minimum, but the point to which the atoms were dragged", "energy_eV": 4.72, "lengths_Å": {"P11–Si23": 4.08, "P11–Si27": 4.09, "P12–Si28": 4.12, "P12–Si24": 4.13}}, {"state": "the surface after the step", "is": "a minimum", "bonded_neighbours_Å": {"Si23": "P7 2.31, Si39 2.34, Si38 2.43", "Si24": "P8 2.31, Si39 2.34, Si40 2.43", "Si27": "P15 2.31, Si43 2.34, Si42 2.43", "Si28": "P16 2.31, Si43 2.34, Si44 2.43"}, "loewdin_charges_e": {"Si23": 0.08, "Si24": 0.08, "Si27": 0.08, "Si28": 0.08, "mean of all atoms": 0.04}, "moments_muB": {"cell": 0.0, "Si27": 0.55, "Si28": -0.55, "Si23": -0.55, "Si24": 0.55}, "gap_eV": {"r²SCAN+rVV10": 0.84, "HSE06-D3(BJ)": 1.21}, "band_edges_from_the_vacuum_eV": {"r²SCAN+rVV10": {"highest_filled": -5.53, "lowest_empty": -4.69}, "HSE06-D3(BJ)": {"highest_filled": -5.73, "lowest_empty": -4.52}}, "dipole_e_Å": -1.05}, {"state": "the leaving gas", "is": "a molecule of P₂", "bonded_neighbours_Å": {"P11": "P12 1.89", "P12": "P11 1.89"}, "loewdin_charges_e": {"P11": 0.09, "P12": 0.09, "mean of all atoms": 0.09}, "homo_lumo_gap_eV": {"r²SCAN+rVV10": 4.07, "HSE06-D3(BJ)": 4.73}}]}, "structures": {"about": "Positions in Å of the reacting groups and the atoms that hold them, with the vacuum along +z. The slab is periodic in its plane, so two bonded atoms may be printed a cell apart. The minima and saddles are r²SCAN+rVV10's.", "the path's start": "P7 8.75 3.96 14.80; P8 11.05 3.96 14.80; P11 8.75 7.92 14.80; P12 11.05 7.92 14.80; P15 8.75 11.88 14.80; P16 11.05 11.88 14.80; Si23 8.15 5.94 13.56; Si24 11.64 5.94 13.56; Si27 8.15 9.90 13.56; Si28 11.64 9.90 13.56; Si38 5.94 5.94 12.47; Si39 9.90 5.94 12.03; Si40 13.86 5.94 12.47; Si42 5.94 9.90 12.47; Si43 9.90 9.90 12.03; Si44 13.86 9.90 12.47", "the surface after the step": "P7 8.73 3.74 14.79; P8 11.06 3.74 14.79; P15 8.73 12.09 14.79; P16 11.06 12.09 14.79; Si23 8.04 5.59 13.58; Si24 11.75 5.58 13.57; Si27 8.04 10.25 13.58; Si28 11.75 10.25 13.58; Si38 5.91 5.87 12.45; Si39 9.90 5.95 12.20; Si40 13.89 5.87 12.45; Si42 5.91 9.97 12.45; Si43 9.90 9.88 12.20; Si44 13.89 9.97 12.45"}, "notes_on_the_results": {"doubts": ["The program warned of the electronic state or energy of the path's end (changed order)."]}, "run_times": ["relaxations with the learned potential PET-MAD and D3(BJ) (144 atoms): 69 s on 8 vCPUs (AMD EPYC).", "r²SCAN+rVV10 relaxation in our DFT code, with the learned potential PET-MAD choosing the steps, 5 runs (142 to 144 atoms): 73 to 423 s each on 16 vCPUs (AMD EPYC).", "r²SCAN+rVV10 single point in our DFT code, with a search for lower electronic states, 8 runs (142 to 144 atoms): 154 to 602 s each on 16 vCPUs (AMD EPYC, Intel Xeon).", "search for the step's paths with the learned potential PET-MAD and D3(BJ) (144 atoms): 442 s on 16 vCPUs (AMD EPYC).", "r²SCAN+rVV10 search for saddles and their ends in our DFT code, with the learned potential PET-MAD choosing the steps (144 atoms): 2,524 s on 16 vCPUs (AMD EPYC).", "r²SCAN+rVV10 relaxation of a molecule in our DFT code, with the learned potential PET-MAD choosing the steps (2 atoms): 15 s on 8 vCPUs (Intel Xeon).", "r²SCAN+rVV10 single point of a molecule in our DFT code, with a search for lower electronic states, 2 runs (2 atoms): 28 to 34 s each on 8 vCPUs (AMD EPYC, Intel Xeon).", "rev-vdW-DF2 single point of a molecule in our DFT code, with a search for lower electronic states (2 atoms): 27 s on 8 vCPUs (Intel Xeon).", "RPBE single point of a molecule in our DFT code, with a search for lower electronic states (2 atoms): 9 s on 8 vCPUs (Intel Xeon).", "HSE06-D3(BJ) single point of a molecule in our DFT code, with a search for lower electronic states (2 atoms): 19 s on 8 vCPUs (Intel Xeon).", "rev-vdW-DF2 single point in our DFT code, with a search for lower electronic states, 2 runs (142 to 144 atoms): 85 to 209 s each on 16 vCPUs (AMD EPYC).", "RPBE single point in our DFT code, with a search for lower electronic states, 2 runs (142 to 144 atoms): 77 to 203 s each on 16 vCPUs (AMD EPYC).", "HSE06-D3(BJ) single point in our DFT code, with a search for lower electronic states, 2 runs (142 to 144 atoms): 21 to 25 s each on one H200.", "r²SCAN+rVV10 single point in our DFT code, with a search for lower electronic states, 2 runs (142 to 144 atoms): 363 to 921 s each on 32 vCPUs (AMD EPYC).", "r²SCAN+rVV10 force constants by finite differences in our DFT code, 2 runs (142 to 144 atoms): 2,279 to 4,181 s each on 16 vCPUs (AMD EPYC, Intel Xeon).", "r²SCAN+rVV10 force constants by finite differences in our DFT code (2 atoms): 47 s on 8 vCPUs (Intel Xeon)."]}